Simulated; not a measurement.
{"formula": "UFeGeN", "space_group": "P4/nmm", "property": "orbital make-up of the electronic states", "method": {"name": "r²SCAN, with Löwdin's projections of the states", "program": "our DFT code", "known_error": "In our tests on 61 crystals, our DFT code and VASP agreed within 0.05 eV on a centre and 1 point on a share nine times in ten, but another choice of orbitals often changes a share by 10 to 60% of itself, and typically moves a centre by 0.1 eV, or by 0.3 for an early metal's d and 0.7 for a metal's p."}, "notes": ["Our DFT code projects the states on free atoms' orbitals, made orthogonal by Löwdin's method, and our own script averages over energy, so counts and shares are approximate.", "A shell's centre is the mean energy of the middle 80% of its filled states, over all its element's atoms, and its marks are the means around their 10% and 90% points. Its count includes its share of the bonds, so a formally empty shell has one too.", "What a shell has below the lowest energy that is counted, as in the 2s bands of N, O and F, is left out, so its count can be short.", "Energies are from the Fermi level, and states are counted down to −12 eV, or −17 for Ge 4s. A shell may have gaps between its marks, so its centre is a mean and needn't be a level. Weight in a distant band can pull a mark far out, and the centre too.", "In reality the 5f states of U are much changed by spin–orbit coupling and by correlation, which are left out, so their figures are only a rough guide.", "Densities of states are of both spins, and are converged to about 5%, except beside narrow peaks and in dips. Those at the Fermi level are averaged over about 0.1 eV, so beside a steep edge they take in its tail.", "The rest of the states lies in shells that aren't named, such as most elements' outer s, or in no orbital, as between the atoms. Most metals' empty p shells aren't projected on, so their neighbours' counts and shares take in part of that weight.", "The d shell of U is wide enough to take in part of the neighbours' states, so its weight in the filled states and at the Fermi level can be too high.", "The remaining notes are on the crystal's structure and ground state.", "A partly filled 5f shell has several states in r²SCAN, and a calculation can end in one that is up to 0.1 eV per atom above the lowest, with another gap and another ranking of the magnetic orders. In our tests, r²SCAN's volumes for metals with moments on uranium ran from 4% too small to 7% too large. In our tests against measurement, r²SCAN bound U₂N₃ too strongly, by 0.12 to 0.15 eV per atom, though it had UN's formation energy right.", "DFT can miss strong correlation in the 5f bands of uranium, so the real states at the Fermi level may be quite different.", "r²SCAN can give a metal moments that are too large, or that the real one lacks, and can choose the wrong order."], "caution": "The crystal's structure or ground state is in some doubt; see the notes after the results.", "structure": {"origin_choice": 2, "cell": {"a": 3.834, "c": 8.519}, "sites": [["U", "2c", 0.25, 0.25, 0.3627], ["Fe", "2a", 0.75, 0.25, 0], ["Ge", "2c", 0.25, 0.25, 0.8204], ["N", "2b", 0.75, 0.25, 0.5]], "relaxed_in": "r²SCAN", "starting_structure": "a calculated one from the Alexandria database"}, "values": {"filled_shells": {"U 6d": {"electrons_per_atom": 2.1, "centre_eV": -4.09, "lower_mark_eV": -7.4, "upper_mark_eV": -1.0}, "U 5f": {"electrons_per_atom": 2.8, "centre_eV": -1.4, "lower_mark_eV": -4.1, "upper_mark_eV": -0.2}, "Fe 3d": {"electrons_per_atom": 6.7, "centre_eV": -2.75, "lower_mark_eV": -4.4, "upper_mark_eV": -0.6}, "Ge 4s": {"electrons_per_atom": 1.4, "centre_eV": -8.84, "lower_mark_eV": -9.9, "upper_mark_eV": -4.9}, "Ge 4p": {"electrons_per_atom": 3.0, "centre_eV": -2.78, "lower_mark_eV": -5.1, "upper_mark_eV": -0.9}, "N 2p": {"electrons_per_atom": 3.6, "centre_eV": -4.03, "lower_mark_eV": -5.3, "upper_mark_eV": -2.4}}, "states_at_the_fermi_level_per_eV_per_atom": 0.8, "mean_states_per_eV_per_atom_in_ranges_from_the_fermi_level": {"−1.5 to 0 eV": 0.7, "−0.3 to 0 eV": 0.77, "0 to 0.3 eV": 0.87, "0 to 1.5 eV": 1.31}, "shares_at_the_fermi_level_percent": {"U 5f": 50, "Fe 3d": 29, "Ge 4p": 9, "U 6d": 7, "N 2p": 1, "Ge 4s": 1, "the rest": 3}, "states_at_the_fermi_level_per_eV_per_atom_of_its_element": {"U 6d": 0.23, "U 5f": 1.59, "Fe 3d": 0.93, "Ge 4s": 0.017, "Ge 4p": 0.27, "N 2p": 0.037}}, "ground_state": {"method": "r²SCAN", "program": "our DFT code", "energy_above_hull_meV_per_atom": 14, "magnetic_order": "ferromagnetic"}, "notes_on_the_results": {"notes": ["Within 1.5 eV of the Fermi level the density of states, per eV and atom and averaged over about 0.1 eV, is highest (2.32) at +1.15 eV. Within 1.5 eV of the Fermi level it is lowest (0.36) at −1.30 eV.", "The remaining notes are on the crystal's structure and ground state.", "The ground state's moments on uranium are the spins alone, without the orbital moments that spin–orbit coupling brings. The real moments on uranium, and their order, may be quite different, and in many such metals they vanish."]}, "run_times": {"this_property": ["Our DFT code, r²SCAN single point with density of states (8 atoms, 324 k-points, 2,312-point k-mesh for the density of states, spin-polarised): 59 s on 16 vCPUs (Intel Xeon)."]}}